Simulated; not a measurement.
{"formula": "PdO2", "space_group": "P6_3mc", "property": "Bader charges", "method": {"name": "r²SCAN+rVV10, with Bader's analysis of the density", "program": "our DFT code", "known_error": "In our tests on over 100 crystals, our DFT code's and VASP's mean charges of an element differed by 0.01 e in the median, and by about 0.3 e at most, in perchlorates, where our DFT code's match a calculation with all the electrons."}, "notes": ["A Bader charge is not an oxidation state: in a salt it's usually smaller, and in an alloy it also counts how the atoms share the space.", "Our own script averages the atoms' charges, and gives any maximum of the density on a bond between two like atoms of a non-metal or metalloid to those atoms.", "The remaining notes are on the crystal's structure and ground state.", "In our tests on compounds of Rh, Ir, Pd, Pt or Au with oxygen or a halogen, the gap in r²SCAN+rVV10 was typically 30 to 50% narrower than HSE06's, which may itself be too wide."], "caution": "The crystal's structure or ground state is in some doubt; see the notes after the results.", "structure": {"cell": {"a": 3.049, "c": 8.374}, "sites": [["Pd", "2b", "1/3", "2/3", 0], ["O", "2a", 0, 0, 0.1157], ["O", "2b", "1/3", "2/3", 0.3844]], "relaxed_in": "r²SCAN+rVV10", "starting_structure": "a calculated one from the Alexandria database"}, "values": {"mean_charges_e": {"Pd": 1.49, "O": -0.74}, "mean_basin_volumes_Å3": {"Pd": 11.3, "O": 11.2}}, "ground_state": {"method": "r²SCAN+rVV10", "program": "our DFT code", "energy_above_hull_meV_per_atom": 32, "magnetic_order": "none"}, "notes_on_the_results": {"notes": ["The remaining notes are on the crystal's structure and ground state.", "The crystal lies 32 meV per atom above another structure of this formula, one built by analogy with a form of PtO₂, in space group Pnnm."]}, "run_times": {"this_property": ["Our DFT code, r²SCAN+rVV10 single point with Bader charges (6 atoms, 720 k-points): 13 s on 4 vCPUs (Intel Xeon)."]}}